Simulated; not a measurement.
{"formula": "EuFe2Si2", "space_group": "I4/mmm", "property": "altermagnetism and spin splitting", "method": {"name": "r²SCAN", "program": "dft", "known_error": "Its classing of a given order agreed with a second analysis for all 137 antiferromagnets in our tests, so it is as sure as the calculated order and structure."}, "notes": ["These values belong to the calculated collinear order, which may well not be the real one, and another order would have others.", "The remaining notes are on the crystal's structure and ground state.", "r²SCAN puts Eu's filled 4f levels too high, which narrows the gap of a compound of divalent Eu or closes it, and its volume can be 5% too small. It also binds trivalent Eu too weakly, by about 0.6 eV for each Eu atom beyond its usual error, in our test against measurement. r²SCAN puts the magnetic metals Cr, Fe and Co too low in energy beside many of their compounds, so one that has been made can seem unstable, most of all where that element is among its competing phases.", "r²SCAN can give a metal moments that are too large, or that the real one lacks, and can choose the wrong order."], "caution": "The crystal's structure or ground state is in some doubt; see the notes after the results.", "values": {"is_altermagnet": false, "largest_spin_moment_within_a_sphere_μB": 6.65}, "structure": {"cell": {"a": 3.953, "c": 10.437}, "sites": [["Eu", "2a", 0, 0, 0], ["Fe", "4d", 0, 0.5, 0.25], ["Si", "4e", 0, 0, 0.3778]], "relaxed_in": "r²SCAN", "starting_structure": "a calculated one from the Materials Project"}, "ground_state": {"method": "r²SCAN", "program": "dft", "energy_above_hull_meV_per_atom": 32, "magnetic_order": "antiferromagnetic", "kind_of_order_is_decided_in_this_method": false}, "notes_on_the_results": {"notes": ["In the calculated order, Fe spins are opposed in half of the Fe–Fe pairs at 2.80 Å and in half at 3.95 Å. In the calculated order, Eu spins are opposed in half of the Eu–Eu pairs at 3.95 Å and in all at 5.59 Å. The real crystal's pattern can be another.", "It isn't an altermagnet, since a translation takes one spin's atoms to the other's, which makes the two spins' bands the same at every k-point. None of the orders that were searched is one.", "The remaining notes are on the crystal's structure and ground state.", "The magnetic order is undecided, since the lowest states are too close to rank with confidence.", "In its magnetic order, a distortion strains the crystal by up to 1.6% and shifts atoms by up to 0.09 Å, which is averaged out in the structure that is given."]}}